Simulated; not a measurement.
{"molecule": "CrCp(NH2)", "what": "How amido(cyclopentadienyl)chromium ionises, takes up an electron and breaks into ions, in the gas", "formula": "C5H7CrN", "ligands": {"Cp": "cyclopentadienyl", "NH2": "amido"}, "about": "Each species is calculated as one molecule in vacuum, in its lowest form found. Molecules are chosen to fill series, and some have never been made.", "series": ["The ions of MCp(NH2), in the gas", "The ions of CrCpX, in the gas", "Ions by the loss of Cp from MCp(NH2), in the gas", "Ions by the loss of Cp from CrCpX, in the gas", "Ions by the loss of NH2 from MCp(NH2), in the gas", "Ions by the loss of X from CrCpX, in the gas"], "method": {"program": "PySCF 2.15.1, with density fitting. Our own code converges most of its orbitals, by direct minimisation, moves the atoms, and does some of its sums in a faster order.", "structures": "Relaxed in ωB97X-D3(BJ) and def2-TZVP (def2-SVP on C and H past 12 atoms), with core potentials beyond Kr, and with diffuse s and p functions for an anion. Differences of its forces gave the harmonic vibrations. Hirshfeld's charges and spins rest on spherical, spin-restricted Hartree–Fock atoms in their ground configurations, with fractional fillings.", "search": "A neutral's shapes, conformers and spins were searched with the learned potential OrbMol-v2, and then with DFT. Each ion was relaxed in its likely spins, first in def2-SVP, from the neutral's structure, from forms that the potential proposed and, with up to 8 atoms, from stretched and bent ones. It's the lowest form that any start reached, even if its bonds changed. Other isomers weren't searched for, and may lie lower.", "energies": "Differences of single points on those structures, with all electrons and scalar relativity (X2C), in x2c-TZVPPall with diffuse s, p and d functions (on H, x2c-TZVPall with a diffuse s). Each electronic state is the lowest found in ωB97X-D3(BJ), and the other methods start from it. Open shells are unrestricted, and so is a singlet where that was found to lower it. The main method is ωB97M-V, whose VV10 term is added after convergence, and B2GP-PLYP is a double hybrid. Each species has the spin that is lowest in ωB97M-V, unless all three other functionals put another lower. PBE0, and r²SCAN more so, tend to spread a hole or an extra electron too widely, which makes such ions too stable. An anion counts only if it holds its electron, in ωB97M-V and at its own structure, since the energy of one that doesn't depends on the basis.", "CCSD(T)": "On BHandHLYP's determinant of the same state, in x2c-QZVPPall with diffuse s to f functions (on H, x2c-TZVPPall with diffuse s and p). The empty orbitals are cut to the natural ones with fillings over about 10⁻⁴, and MP2 adds the rest. The valence is correlated, with the outer core of groups 1 to 12 and the filled d shell of groups 13 and 14. It isn't extrapolated to a complete basis.", "shared_terms": "Every method's value includes the same spin–orbit shift, from two-component X2C with Boettger's screening, in a split-valence basis, with 30% exact and 70% non-collinear Slater exchange, whose spin part is scaled where a transition metal's spin would otherwise change. In tests that scaling itself lowered a state by up to 0.14 eV (2% of an ionisation energy), and which states had it isn't recorded. The shift can also miss much of a degenerate level's lowering, which matters most in small radicals of heavy metals. Adiabatic values and thresholds are for 0 K, with the same unscaled zero-point energies. Vertical ones have none. An affinity is positive where the anion lies below the neutral.", "neutrals_whose_search_was_refined_in_PBE0-D3(BJ)_in_dft": ["CrCp(NH2)", "Cp", "CrCp", "NH2"]}, "checks_against_measurements": ["On 24 measured vertical ionisation energies of transition metals' compounds (d⁰ and d¹⁰ halides and oxides, metallocenes and two carbonyls), ωB97M-V is off by a mean of 0.22 eV (2.3%), which passes the limit of 5% that was set beforehand, as do its trends. It had no case like this one, so this counts as unchecked.", "On 23 measured adiabatic ionisation energies of transition metals' compounds (small oxides, carbonyls, Cp compounds and three monofluorides), ωB97M-V is off by a mean of 0.22 eV (2.9%), which passes the limit of 5% that was set beforehand, as do its trends. It had no case like this one, so this counts as unchecked.", "On 36 measured adiabatic electron affinities of transition metals' compounds (mostly oxides and carbonyls, with only two halides), ωB97M-V is off by a mean of 0.20 eV (9.8%), which passes the limit of 12% that was set beforehand, as do its trends. It had no case like this one, so this counts as unchecked.", "On 14 measured vertical detachment energies (two thirds of them of metal halides' closed-shell anions), ωB97M-V is off by a mean of 0.13 eV (2.7%), but that is too few to judge. It gave no value for 1 more. Its mean signed error is -2.0%, and its largest is 0.22 eV. Its differences between related molecules are 17% off, and 5 of the 5 that are clearly not zero have the right sign. The other methods' mean errors are PBE0-D3(BJ) 11.1% on 14, r²SCAN-D4 15.0% on 14, B2GP-PLYP-D3(BJ) 5.4% on 14, CCSD(T) 1.2% on 14.", "On 16 measured thresholds of dissociative ionisation (of halomethanes, three hydrides and three carbonyls), ωB97M-V is off by a mean of 0.25 eV (2.1%), which passes the limit of 3% that was set beforehand, as do its trends. It had no case like this one, so this counts as unchecked.", "Vertical affinities and the other thresholds have no check of their own."], "check_of_the_search": "120 of these molecules, of up to 25 atoms, were drawn at random and calculated again from other starts, with twice the search. Of 63 main-group ones, 59 kept their ionisation energies and adiabatic affinity within 0.05 eV (about 0.5% of an ionisation energy), and in 1 a value changed by over 0.2 eV or only one search found the ion. Of 57 with a transition metal, 54 kept their ionisation energies and adiabatic affinity within 0.05 eV (about 0.5% of an ionisation energy), and in none a value changed by over 0.2 eV or only one search found the ion.", "check_in_a_second_code": "Psi4 1.11 repeated ωB97M-V's single points for 56 small molecules drawn at random, from its own first guess and with no search for the electronic state. Of 99 adiabatic ionisation energies and affinities, 88 agree within 0.02 eV (about 0.2% of an ionisation energy, or 1% of an affinity), and 9 differ by over 0.1 eV. In 8 of those Psi4's total energies are the higher, as they would be if it stopped in a higher state. The median difference is 0.3 meV. ", "doubts": ["Some of these results are doubtful; see the notes after them."], "ionisation": {"vertical_ionisation_energy": {"eV": {"ωB97M-V": 6.97, "PBE0-D3(BJ)": 6.83, "r²SCAN-D4": 6.62, "B2GP-PLYP-D3(BJ)": 6.86, "CCSD(T)": 6.88}, "agreement": "They agree on its sign, and span 0.35 eV (5% of ωB97M-V's).", "of_which_eV": {"spin–orbit": 0.0}}, "adiabatic_ionisation_energy": {"eV": {"ωB97M-V": 6.62, "PBE0-D3(BJ)": 6.52, "r²SCAN-D4": 6.37, "B2GP-PLYP-D3(BJ)": 6.47, "CCSD(T)": 6.53}, "agreement": "They agree on its sign, and span 0.25 eV (4% of ωB97M-V's).", "of_which_eV": {"zero-point": 0.06, "spin–orbit": 0.0}}, "the_ion's_relaxation_from_the_neutral's_structure_in_ωB97M-V_eV": -0.41, "the_orbital_that_is_emptied_in_ωB97M-V": {"percent_on": {"Cr 3d": 55, "C 2p": 41}, "rms_radius_Å": 1.6, "without_that_electron_it_is_a": "quartet"}}, "attachment": {"adiabatic_electron_affinity": {"eV": {"ωB97M-V": 0.26, "PBE0-D3(BJ)": 0.3, "r²SCAN-D4": 0.32, "B2GP-PLYP-D3(BJ)": 0.32, "CCSD(T)": 0.23}, "agreement": "They agree on its sign, and span 0.09 eV (35% of ωB97M-V's).", "of_which_eV": {"zero-point": 0.1, "spin–orbit": 0.0}}, "anion's_vertical_detachment_energy": {"eV": {"ωB97M-V": 1.1, "PBE0-D3(BJ)": 1.12, "r²SCAN-D4": 1.13, "B2GP-PLYP-D3(BJ)": 1.15, "CCSD(T)": 1.16}, "agreement": "They agree on its sign, and span 0.06 eV (5% of ωB97M-V's).", "of_which_eV": {"spin–orbit": 0.0}}, "the_extra_electron's_orbital_in_the_relaxed_anion_in_ωB97M-V": {"percent_on": {"Cr 3d": 66, "C 2p": 13, "N 2p": 9, "Cr 4s": 8}, "rms_radius_Å": 1.6, "without_that_electron_it_is_a": "quintet"}, "notes": ["At the neutral's structure, CrCp(NH2)⁻ isn't bound in these calculations, so no vertical affinity is given."]}, "breaking": {"a_threshold_is": "The least energy that an electron has to bring, for two parts at rest in their lowest forms. An ion can appear later than that, since no barrier or rate of breaking is calculated, and attachment happens only at the molecule's resonances, which aren't calculated either. A negative threshold means that the step gives out energy. To break a bond into neutrals or an ion pair, an electron usually has to excite the molecule first, which can take several eV more than the energy given. Only the breaks that are listed were calculated, and another, such as one within a ligand or the loss of H2 or HX, may need less.", "breaks": [{"parts": [{"species": "Cr(NH2)", "name": "amidochromium", "spins": {"Cr(NH2)": "sextet", "Cr(NH2)⁺": "quintet", "Cr(NH2)⁻": "quintet"}, "in_ωB97M-V_eV": {"adiabatic ionisation energy": 6.92, "adiabatic electron affinity": 0.63}}, {"species": "Cp", "name": "cyclopentadienyl radical", "spins": {"Cp": "doublet", "Cp⁺": "triplet", "Cp⁻": "singlet"}, "in_ωB97M-V_eV": {"adiabatic ionisation energy": 8.32, "adiabatic electron affinity": 1.78}}], "thresholds": [{"bond dissociation energy at 0 K": "CrCp(NH2) → Cr(NH2) + Cp", "eV": {"ωB97M-V": 3.51, "PBE0-D3(BJ)": 3.41, "r²SCAN-D4": 3.37, "B2GP-PLYP-D3(BJ)": 3.61, "CCSD(T)": 3.82}, "agreement": "They agree on its sign, and span 0.45 eV (13% of ωB97M-V's).", "of_which_eV": {"zero-point": -0.18, "spin–orbit": 0.0}}, {"dissociative ionisation": "e⁻ + CrCp(NH2) → Cr(NH2)⁺ + Cp + 2 e⁻", "eV": {"ωB97M-V": 10.43, "PBE0-D3(BJ)": 10.35, "r²SCAN-D4": 10.33, "B2GP-PLYP-D3(BJ)": 10.48, "CCSD(T)": 10.73}, "agreement": "They agree on its sign, and span 0.40 eV (4% of ωB97M-V's).", "of_which_eV": {"zero-point": -0.17, "spin–orbit": 0.0}, "dissociation_energy_of_CrCp(NH2)⁺_into_these_in_ωB97M-V_eV": 3.82}, {"dissociative ionisation": "e⁻ + CrCp(NH2) → Cr(NH2) + Cp⁺ + 2 e⁻", "eV": {"ωB97M-V": 11.83, "PBE0-D3(BJ)": 11.65, "r²SCAN-D4": 11.57, "B2GP-PLYP-D3(BJ)": 11.79, "CCSD(T)": 12.21}, "agreement": "They agree on its sign, and span 0.64 eV (5% of ωB97M-V's).", "of_which_eV": {"zero-point": -0.1, "spin–orbit": 0.0}, "dissociation_energy_of_CrCp(NH2)⁺_into_these_in_ωB97M-V_eV": 5.22}, {"dissociative attachment": "e⁻ + CrCp(NH2) → Cr(NH2)⁻ + Cp", "eV": {"ωB97M-V": 2.89, "PBE0-D3(BJ)": 2.95, "r²SCAN-D4": 2.95, "B2GP-PLYP-D3(BJ)": 3.04, "CCSD(T)": 3.13}, "agreement": "They agree on its sign, and span 0.24 eV (8% of ωB97M-V's).", "of_which_eV": {"zero-point": -0.19, "spin–orbit": 0.0}, "dissociation_energy_of_CrCp(NH2)⁻_into_these_in_ωB97M-V_eV": 3.14}, {"dissociative attachment": "e⁻ + CrCp(NH2) → Cr(NH2) + Cp⁻", "eV": {"ωB97M-V": 1.73, "PBE0-D3(BJ)": 1.68, "r²SCAN-D4": 1.68, "B2GP-PLYP-D3(BJ)": 1.77, "CCSD(T)": 2.0}, "agreement": "They agree on its sign, and span 0.32 eV (18% of ωB97M-V's).", "of_which_eV": {"zero-point": -0.18, "spin–orbit": 0.0}, "dissociation_energy_of_CrCp(NH2)⁻_into_these_in_ωB97M-V_eV": 1.99}, {"ion pair": "e⁻ + CrCp(NH2) → Cr(NH2)⁺ + Cp⁻ + e⁻", "eV": {"ωB97M-V": 8.65, "PBE0-D3(BJ)": 8.62, "r²SCAN-D4": 8.64, "B2GP-PLYP-D3(BJ)": 8.65, "CCSD(T)": 8.92}, "agreement": "They agree on its sign, and span 0.30 eV (3% of ωB97M-V's).", "of_which_eV": {"zero-point": -0.17, "spin–orbit": 0.0}}]}, {"parts": [{"species": "CrCp", "name": "(cyclopentadienyl)chromium", "spins": {"CrCp": "sextet", "CrCp⁺": "quintet", "CrCp⁻": "septet"}, "in_ωB97M-V_eV": {"adiabatic ionisation energy": 6.26, "adiabatic electron affinity": 0.79}}, {"species": "NH2", "name": "amino radical", "spins": {"NH2": "doublet", "NH2⁺": "triplet", "NH2⁻": "singlet"}, "in_ωB97M-V_eV": {"adiabatic ionisation energy": 11.11, "adiabatic electron affinity": 0.67}}], "thresholds": [{"bond dissociation energy at 0 K": "CrCp(NH2) → CrCp + NH2", "eV": {"ωB97M-V": 3.69, "PBE0-D3(BJ)": 3.67, "r²SCAN-D4": 3.73, "B2GP-PLYP-D3(BJ)": 3.65, "CCSD(T)": 3.95}, "agreement": "They agree on its sign, and span 0.30 eV (8% of ωB97M-V's).", "of_which_eV": {"zero-point": -0.17, "spin–orbit": -0.01}}, {"dissociative ionisation": "e⁻ + CrCp(NH2) → CrCp⁺ + NH2 + 2 e⁻", "eV": {"ωB97M-V": 9.95, "PBE0-D3(BJ)": 9.92, "r²SCAN-D4": 10.01, "B2GP-PLYP-D3(BJ)": 9.96, "CCSD(T)": 10.18}, "agreement": "They agree on its sign, and span 0.26 eV (3% of ωB97M-V's).", "of_which_eV": {"zero-point": -0.17, "spin–orbit": 0.0}, "dissociation_energy_of_CrCp(NH2)⁺_into_these_in_ωB97M-V_eV": 3.34}, {"dissociative ionisation": "e⁻ + CrCp(NH2) → CrCp + NH2⁺ + 2 e⁻", "eV": {"ωB97M-V": 14.8, "PBE0-D3(BJ)": 14.76, "r²SCAN-D4": 14.81, "B2GP-PLYP-D3(BJ)": 14.73, "CCSD(T)": 15.08}, "agreement": "They agree on its sign, and span 0.35 eV (2% of ωB97M-V's).", "of_which_eV": {"zero-point": -0.24, "spin–orbit": -0.01}, "dissociation_energy_of_CrCp(NH2)⁺_into_these_in_ωB97M-V_eV": 8.18}, {"dissociative attachment": "e⁻ + CrCp(NH2) → CrCp⁻ + NH2", "eV": {"ωB97M-V": 2.89, "PBE0-D3(BJ)": 2.73, "r²SCAN-D4": 2.62, "B2GP-PLYP-D3(BJ)": 2.78, "CCSD(T)": 2.99}, "agreement": "They agree on its sign, and span 0.37 eV (13% of ωB97M-V's).", "of_which_eV": {"zero-point": -0.21, "spin–orbit": 0.0}, "dissociation_energy_of_CrCp(NH2)⁻_into_these_in_ωB97M-V_eV": 3.15}, {"dissociative attachment": "e⁻ + CrCp(NH2) → CrCp + NH2⁻", "eV": {"ωB97M-V": 3.02, "PBE0-D3(BJ)": 3.13, "r²SCAN-D4": 3.2, "B2GP-PLYP-D3(BJ)": 3.0, "CCSD(T)": 3.23}, "agreement": "They agree on its sign, and span 0.23 eV (8% of ωB97M-V's).", "of_which_eV": {"zero-point": -0.19, "spin–orbit": -0.01}, "dissociation_energy_of_CrCp(NH2)⁻_into_these_in_ωB97M-V_eV": 3.28}, {"ion pair": "e⁻ + CrCp(NH2) → CrCp⁺ + NH2⁻ + e⁻", "eV": {"ωB97M-V": 9.28, "PBE0-D3(BJ)": 9.38, "r²SCAN-D4": 9.48, "B2GP-PLYP-D3(BJ)": 9.31, "CCSD(T)": 9.45}, "agreement": "They agree on its sign, and span 0.20 eV (2% of ωB97M-V's).", "of_which_eV": {"zero-point": -0.18, "spin–orbit": 0.0}}]}], "notes": ["In ωB97M-V the lowest dissociative ionisation here is e⁻ + CrCp(NH2) → CrCp⁺ + NH2 + 2 e⁻, at 9.95 eV. It's the lowest in the other methods too.", "In ωB97M-V the lowest dissociative attachment here is e⁻ + CrCp(NH2) → Cr(NH2) + Cp⁻, at 1.73 eV. It's the lowest in the other methods too."]}, "structures": [{"species": "CrCp(NH2)", "spin": "quintet", "⟨S²⟩_in_ωB97M-V": 6.04, "in_ωB97X-D3(BJ)": {"parts": [{"part": "Cr", "count": 1, "Hirshfeld_charge_e": 0.44, "Hirshfeld_spin": 3.78}, {"part": "Cp", "count": 1, "distances_Å": {"Cr–C": [2.295, 2.295, 2.323, 2.323, 2.332]}, "Hirshfeld_charge_e": -0.19, "Hirshfeld_spin": 0.19}, {"part": "NH2", "count": 1, "distances_Å": {"Cr–N": 1.879}, "Hirshfeld_charge_e": -0.26, "Hirshfeld_spin": 0.02}], "angles_degrees": {"Cp–Cr–N": [180]}, "zero_point_energy_eV": 2.954, "atoms_Å": "Cr 0.000 0.000 0.000; C 0.264 1.158 -1.996; C -0.798 1.754 -1.246; C -0.249 2.317 -0.064; C 1.133 1.996 -0.042; C 1.455 1.307 -1.253; H 0.161 0.660 -2.961; H -1.843 1.805 -1.555; H -0.800 2.850 0.711; H 1.841 2.267 0.742; H 2.444 0.948 -1.539; N -0.337 -1.633 0.865; H -0.854 -1.761 1.727; H -0.035 -2.550 0.558"}}, {"species": "CrCp(NH2)⁺", "spin": "quartet", "⟨S²⟩_in_ωB97M-V": 3.85, "spins_relaxed": ["doublet", "quartet", "sextet"], "starts_relaxed": {"by the learned potential": 30, "by DFT": 4}, "in_ωB97X-D3(BJ)": {"parts": [{"part": "Cr", "count": 1, "Hirshfeld_charge_e": 0.74, "Hirshfeld_spin": 3.06}, {"part": "Cp", "count": 1, "distances_Å": {"Cr–C": [2.171, 2.172, 2.213, 2.214, 2.241]}, "Hirshfeld_charge_e": 0.3, "Hirshfeld_spin": 0.0}, {"part": "NH2", "count": 1, "distances_Å": {"Cr–N": 1.8}, "Hirshfeld_charge_e": -0.04, "Hirshfeld_spin": -0.06}], "angles_degrees": {"Cp–Cr–N": [145]}, "zero_point_energy_eV": 3.014, "atoms_Å": "Cr 0.000 0.000 0.000; C 1.454 1.451 -0.824; C 0.935 0.618 -1.859; C -0.473 0.849 -1.942; C -0.814 1.822 -0.957; C 0.374 2.192 -0.274; H 2.495 1.492 -0.500; H 1.508 -0.083 -2.468; H -1.166 0.356 -2.626; H -1.818 2.203 -0.756; H 0.442 2.900 0.555; N -0.287 -1.772 0.143; H -0.349 -2.473 -0.587; H -0.419 -2.228 1.045"}}, {"species": "CrCp(NH2)⁻", "spin": "sextet", "⟨S²⟩_in_ωB97M-V": 8.76, "spins_relaxed": ["doublet", "quartet", "sextet"], "starts_relaxed": {"by the learned potential": 30, "by DFT": 5}, "in_ωB97X-D3(BJ)": {"parts": [{"part": "Cr", "count": 1, "Hirshfeld_charge_e": 0.1, "Hirshfeld_spin": 4.61}, {"part": "Cp", "count": 1, "distances_Å": {"Cr–C": [2.421, 2.44, 2.621, 2.655, 2.75]}, "Hirshfeld_charge_e": -0.63, "Hirshfeld_spin": 0.27}, {"part": "NH2", "count": 1, "distances_Å": {"Cr–N": 2.014}, "Hirshfeld_charge_e": -0.47, "Hirshfeld_spin": 0.12}], "angles_degrees": {"Cp–Cr–N": [145]}, "zero_point_energy_eV": 2.857, "atoms_Å": "Cr 0.000 0.000 0.000; C 0.253 1.034 -2.535; C -0.788 1.720 -1.863; C -0.234 2.326 -0.699; C 1.159 2.019 -0.666; C 1.457 1.219 -1.806; H 0.140 0.433 -3.441; H -1.838 1.751 -2.163; H -0.769 2.954 0.017; H 1.877 2.371 0.079; H 2.437 0.812 -2.065; N -0.518 -1.933 0.228; H -0.973 -2.227 1.087; H 0.187 -2.642 0.042"}}], "notes_on_the_results": {"doubts": ["ωB97M-V is 0.38 eV from CCSD(T) for e⁻ + CrCp(NH2) → Cr(NH2) + Cp⁺ + 2 e⁻, so the main value is unsure.", "In the reference determinant of B2GP-PLYP-D3(BJ), Cr(NH2)⁺ is a mixture of spins (⟨S²⟩ is 6.49, against 6.00 for a pure quintet), which makes B2GP-PLYP-D3(BJ) less sure.", "In the reference determinant of B2GP-PLYP-D3(BJ), CrCp(NH2)⁺ at the neutral's structure is a mixture of spins (⟨S²⟩ is 4.15, against 3.75 for a pure quartet), which makes B2GP-PLYP-D3(BJ) less sure."]}, "run_times": ["ωB97X-D3(BJ) relaxations of a neutral species, with its vibrations, and its single points in four functionals and with spin–orbit coupling, and its ions at that structure, its Hartree–Fock orbitals and its dipole in small fields, in PySCF, 2 runs (11 to 14 atoms): 972 to 973 s each on 8 vCPUs (AMD EPYC, Intel Xeon).", "CCSD(T) in a quadruple-zeta basis, in PySCF, 11 runs (11 to 14 atoms): 933 to 8,888 s each on 16 vCPUs (AMD EPYC).", "search over the ions' shapes, conformers and spins, with the learned potential OrbMol-v2, 5 runs (3 to 14 atoms): 16 to 78 s each on 4 vCPUs (AMD EPYC, Intel Xeon).", "ωB97X-D3(BJ) relaxations of a cation, with its vibrations, and its single points in four functionals and with spin–orbit coupling, in PySCF, 2 runs (11 to 14 atoms): 617 to 736 s each on 8 vCPUs (AMD EPYC).", "ωB97X-D3(BJ) relaxations of an anion, with its vibrations, and its single points in four functionals and with spin–orbit coupling, in PySCF, 2 runs (11 to 14 atoms): 1,223 to 1,288 s each on 8 vCPUs (Intel Xeon).", "search over shapes, conformers and spins, with the learned potential OrbMol-v2 (4 atoms): 16 s on 4 vCPUs (AMD EPYC).", "ωB97X-D3(BJ) relaxations of a neutral species, with its vibrations, and its single points in four functionals and with spin–orbit coupling, and its ions at that structure, its Hartree–Fock orbitals and its dipole in small fields, in PySCF, 3 runs (3 to 10 atoms): 36 to 519 s each on 4 vCPUs (AMD EPYC).", "CCSD(T) in a quadruple-zeta basis, in PySCF, 6 runs (4 to 10 atoms): 72 to 487 s each on 8 vCPUs (AMD EPYC, Intel Xeon).", "ωB97X-D3(BJ) relaxations of a cation, with its vibrations, and its single points in four functionals and with spin–orbit coupling, in PySCF, 3 runs (3 to 10 atoms): 22 to 537 s each on 4 vCPUs (AMD EPYC).", "ωB97X-D3(BJ) relaxations of an anion, with its vibrations, and its single points in four functionals and with spin–orbit coupling, in PySCF, 3 runs (3 to 10 atoms): 26 to 441 s each on 4 vCPUs (AMD EPYC).", "CCSD(T) in a quadruple-zeta basis, in PySCF, 3 runs (3 atoms): 9 to 10 s each on 4 vCPUs (AMD EPYC)."]}